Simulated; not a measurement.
{"property": "migration barrier, by several methods", "host": "HfO2", "host_structure": "polar orthorhombic", "defect": "interstitial Si", "charge": 4, "unpaired_electrons": 0, "definition": "The highest point of the lowest path that was found on which the guest can travel without end in at least one direction, counted from the defect's lowest form (a form is a relaxed local minimum), at a fixed charge and spin. As for diffusion in equilibrium, the path needn't pass through that form, though a guest that starts there has to get out of it first. The guest may take a host atom's site while that atom stays beside it (within 3.3 Å for the lowest form, unless the path has a lower one, and about 4.7 Å on the way, or 0.3 Å more in the larger cell). It leaves out the energy to form the defect, and any trapping at others. That path is r²SCAN's, for travel along [0 0 1]. A rough first look in r²SCAN tried the charges +4, +2 and 0. This one was taken as the lowest of those over part of the gap. It needn't be the stable one at a given Fermi level.", "in_every_method": "The structures are r²SCAN's, in fixed supercells on the host's r²SCAN lattice, and the other methods' values are at those. A method shares the doubts of those that it builds on. There is no zero-point, thermal or spin–orbit term, and the two functionals have no added dispersion term. The values are for supercells with no spin polarisation, and a state with opposite moments on two parts of the defect can be lower. A charged cell has a uniform background, and no correction, which would nearly cancel in a barrier.", "check_against_measurements": "The only measured barriers of interstitials in oxides were of H, Li and He in TiO₂, SnO₂ and In₂O₃. The methods agreed far better with each other than with those. The search can miss a lower form or path, which no later method would mend, and a measured barrier can include trapping or be along a harder direction.", "methods": [{"method": "r²SCAN", "program": "dft", "how": "Plane-wave PAW DFT, on the host's r²SCAN lattice, with the supercell fixed and all atoms free. Forms were relaxed from many starts and joined by climbing-image elastic bands, in r²SCAN at 420 eV, in 96 sites with one mean-value k-point. The search then went on from its low forms and hops in 288 sites with the Γ point. In all it took 149 relaxations and 138 bands in r²SCAN. r²SCAN's barrier is from single points on the deciding structures, at 520 eV with one mean-value k-point. Those runs were made earlier, and aren't among the times below.", "known_error": "It missed 5 measured barriers in oxides by 0.42 eV on average (at worst 1.16 too low).", "barrier_eV": 1.78}, {"method": "HSE06", "program": "dft", "how": "r²SCAN's value, plus the change from r²SCAN to HSE06 in self-consistent single points, in 96 sites at 520 eV with one mean-value k-point.", "known_error": "It missed 5 measured barriers in oxides by 0.44 eV on average (at worst 1.17 too low).", "barrier_eV": 1.96}, {"method": "RPA+ on r²SCAN's orbitals", "program": "dft", "how": "r²SCAN's value, plus the change from r²SCAN to exact exchange with random-phase correlation and a local short-range correction, evaluated once on r²SCAN's orbitals. That is for the whole cell of 96 sites at 500 eV, without the cores' correlation, at the one k-point (½, ½, 0).", "known_error": "It missed 5 measured barriers in oxides by 0.47 eV on average (at worst 1.16 too low). Another k-point moved its change by up to 0.24 eV in a test with a small gap, and by 0.03 or less in four others.", "barrier_eV": 1.77, "each_run_with_its_scf": ["37.4 minutes on 60 vCPUs, with 38 GiB", "56.7 minutes on 60 vCPUs, with 38 GiB"]}, {"method": "RPA+ on HSE06's orbitals", "program": "dft", "how": "HSE06's value, plus the change from HSE06 to exact exchange with random-phase correlation and a local short-range correction, evaluated once on HSE06's orbitals. That is for the whole cell of 96 sites at 500 eV, without the cores' correlation, at the one k-point (½, ½, 0).", "known_error": "It missed 5 measured barriers in oxides by 0.47 eV on average (at worst 1.16 too low). Other k-points moved its change by up to 0.05 eV in five hops in Si and Ge.", "barrier_eV": 1.8, "each_run_with_its_scf": ["37.1 minutes on 60 vCPUs, with 60 GiB", "83.4 minutes on 60 vCPUs, with 60 GiB"]}, {"method": "CCSD(T) embedded in RPA+", "program": "dft", "how": "The value in RPA+ on HSE06's orbitals, plus the change when coupled cluster with singles, doubles and perturbative triples replaces it for a region around the defect, in the same cell and at the same k-point. It keeps about 8 to 11 virtual natural orbitals for each occupied one, with an MP2 correction for more. The rest of the crystal stays in RPA+.", "known_error": "It missed 5 measured barriers in oxides by 0.46 eV on average (at worst 1.13 too low). A larger region or more virtual orbitals moved it by up to 0.03 eV in five simple closed-shell hops.", "why_null": "It wasn't run, since a region of whole shells, with all the nearest neighbours of the atoms that change, would have over about 48 occupied orbitals, the limit that was set for these machines' memory.", "barrier_eV": null}], "structures": {"about": "r²SCAN's places in the smaller cell, in Å, of the atoms near the change, at the minimum and then at the saddle, where like atoms are paired by nearness. The saddle needn't lie beside the minimum, so the arrows needn't show a single hop, and an atom's periodic image may be nearer to the guest than the place that is shown.", "unit_cell_ang": [[5.246, 0.0, 0.0], [0.0, 5.03, 0.0], [0.0, 0.0, 5.059]], "supercell_ang": [[10.493, 0.0, 0.0], [5.246, 10.061, 0.0], [5.246, 0.0, 10.118]], "atoms": ["Si 0.00 0.00 0.00 → -0.13 0.37 -1.00", "O 0.02 1.24 1.30 → 0.10 1.67 1.79", "O -1.10 -1.07 0.91 → -0.55 -0.76 0.68", "O 0.02 1.45 -3.42 → 0.02 1.21 -2.53", "O 1.25 -0.97 0.81 → 1.98 -1.57 1.03", "O 1.28 0.82 -0.88 → 1.32 0.79 -0.43", "O -0.27 -1.12 -1.34 → -0.29 -1.13 -1.63", "O -1.18 1.15 -0.74 → -1.30 1.44 -0.56", "Hf 0.98 -0.24 -2.81 → 1.14 -0.45 -3.14", "Hf 0.90 0.04 2.72 → 0.95 -0.12 2.29", "Hf -1.77 2.51 2.36 → -1.69 2.53 2.37", "Hf -2.70 -0.14 -0.05 → -2.50 -0.21 0.11", "Hf 0.59 -2.74 -0.18 → 0.61 -2.58 -0.19", "Hf 0.58 2.51 -5.17 → 0.62 2.55 -5.33", "Hf -1.75 2.41 -2.70 → -1.81 2.47 -2.66", "Hf -1.77 -2.51 2.35 → -1.79 -2.63 2.47", "Hf 0.63 2.69 -0.18 → 0.64 2.78 -0.03", "Hf 3.15 -0.18 -0.12 → 3.26 -0.23 -0.17", "Hf 3.53 -2.74 2.54 → 3.48 -2.54 2.32", "O 2.62 0.85 1.73 → 2.75 0.76 1.75", "O 2.21 -1.57 -1.42 → 2.17 -1.46 -1.57", "O -0.69 3.77 1.10 → -0.65 3.96 1.10", "O -0.68 3.79 -3.94 → -0.62 3.60 -3.95", "O 2.16 -1.49 3.52 → 2.09 -1.58 3.58", "O 4.11 -1.44 1.09 → 4.58 -1.16 1.09", "O -2.55 0.71 -3.37 → -2.54 0.75 -3.38", "O -3.75 -1.41 1.19 → -3.40 -1.60 1.20", "O -0.88 1.30 3.86 → -1.23 1.53 4.20", "O -2.79 0.91 1.72 → -2.68 0.77 1.90", "O 0.00 -3.46 1.63 → 0.00 -3.40 1.62", "O 2.69 0.79 -3.41 → 2.74 0.72 -3.40", "O -0.45 -1.25 3.57 → -0.51 -1.17 3.45", "O 1.95 3.51 1.12 → 2.02 3.54 1.15", "O -0.60 -1.21 -3.90 → -0.61 -1.21 -4.07", "O 2.51 -4.09 1.46 → 2.60 -4.22 1.60", "O 1.96 3.48 -3.94 → 1.95 3.39 -3.95", "O -0.96 1.31 -6.11 → -1.13 1.48 -5.89", "O 1.63 0.88 4.37 → 1.41 0.76 4.20", "O -0.53 3.77 -1.45 → -0.54 3.84 -1.42", "O -0.49 3.82 3.63 → -0.52 3.87 3.63", "O 1.58 0.85 -5.82 → 1.32 0.65 -5.59", "O -1.18 -3.50 -0.89 → -1.19 -3.44 -0.89", "Hf -1.96 -0.26 -5.18 → -2.09 -0.21 -5.26", "O -3.18 -1.60 -1.43 → -3.09 -1.57 -1.40", "Hf 0.59 2.55 4.94 → 0.56 2.47 4.88", "O 2.18 3.44 3.65 → 2.14 3.44 3.66", "O 2.12 3.48 -1.43 → 2.14 3.45 -1.41"]}, "run_times": ["r²SCAN single point, in the DFT code, 2 runs (97 atoms): 15 s each on 16 vCPUs (AMD EPYC).", "HSE06 single point, in the DFT code, 2 runs (97 atoms): 73 to 84 s each on 16 vCPUs (AMD EPYC).", "RPA+ single point on r²SCAN's orbitals, in the DFT code, 2 runs (97 atoms): 2,246 to 3,404 s each on 60 vCPUs (AMD EPYC, Intel Xeon).", "RPA+ single point on HSE06's orbitals, in the DFT code, 2 runs (97 atoms): 2,230 to 5,005 s each on 60 vCPUs (AMD EPYC, Intel Xeon)."]}